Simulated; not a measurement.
{"formula": "Mg2Si5N8", "space_group": "Cc", "property": "Seebeck coefficient against doping and temperature", "of": {"carriers": "electrons"}, "method": {"name": "Boltzmann equation at a constant relaxation time, on HSE06's bands with spin–orbit coupling, as our own script fitted them to its levels and r²SCAN's", "program": "The DFT code and BoltzTraP2 26.3.1", "known_error": "In our only tests with gaps over 1 eV in r²SCAN, on three oxides and TiCoSb, whose gaps reach 2.2 eV, it fell short of all 14 measured coefficients, typically by a third. Our checks add no k-points between the lines that a note describes, so a value can occasionally be off by several times what they show, above all where many bands cross near an edge, as in a supercell."}, "notes": ["Each mass is that of one parabolic band with as many electrons and the same conductivity or Seebeck coefficient.", "The values without an axis are for grains of all orientations side by side. In so low a symmetry the axes are the conductivity's principal ones, which are found anew at each doping and temperature.", "While one sign of carrier conducts, the coefficient depends on how the relaxation time changes with energy, and not on its length. The second set of values has scattering in proportion to the density of states, which in doped crystals missed measurements by more, nearly always falling short, and sometimes had the wrong sign.", "The highest power factor is sought among the dopings of 10¹⁷ to 10²¹ per cm³ that give the coefficient the carriers' own sign, and leave the Fermi level within 0.5 eV of the gap.", "Doping only moves the Fermi level in the static crystal's bands, which is crude at 10²¹ per cm³. Phonon drag and polarons are left out, and whether the crystal can be so doped or so heated isn't calculated.", "The remaining notes are on the crystal's structure and ground state.", "The gap in r²SCAN is typically 20 to 30% too narrow, by our tests."], "caution": "Some of these results are doubtful; see the notes after them.", "values": {"net_doping_per_cm3": [1e+18, 1e+19, 1e+20, 1e+21], "seebeck_coefficient_microvolt_per_K": {"300 K": [-386, -196, -61, null], "600 K": [-476, -281, -113, null], "900 K": [-530, -334, -154, null]}, "seebeck_coefficient_with_scattering_by_density_of_states_microvolt_per_K": {"300 K": [-340, -155, -36, null], "600 K": [-426, -233, -72, null], "900 K": [-477, -281, -104, null]}, "seebeck_coefficient_by_axis_microvolt_per_K": {"best conducting": {"300 K": [-386, -197, -62, null], "600 K": [-478, -283, -115, null], "900 K": [-534, -338, -158, null]}, "second": {"300 K": [-386, -196, -61, null], "600 K": [-477, -282, -114, null], "900 K": [-532, -336, -156, null]}, "third": {"300 K": [-384, -195, -58, null], "600 K": [-473, -278, -108, null], "900 K": [-524, -327, -144, null]}}, "conductivity_over_relaxation_time_1e18_per_ohm_m_s": {"300 K": [0.064, 0.63, 5.8, null], "600 K": [0.061, 0.6, 5.7, null], "900 K": [0.058, 0.57, 5.4, null]}, "conductivity_over_relaxation_time_by_axis_1e18_per_ohm_m_s": {"best conducting": {"300 K": [0.067, 0.66, 6.2, null], "600 K": [0.064, 0.64, 6.1, null], "900 K": [0.062, 0.62, 5.9, null]}, "second": {"300 K": [0.065, 0.65, 6.0, null], "600 K": [0.063, 0.62, 5.9, null], "900 K": [0.06, 0.6, 5.7, null]}, "third": {"300 K": [0.059, 0.58, 5.2, null], "600 K": [0.055, 0.55, 5.0, null], "900 K": [0.051, 0.51, 4.7, null]}}, "fermi_level_above_the_conduction_band_bottom_eV": {"300 K": [-0.05, 0.02, 0.17, null], "600 K": [-0.16, -0.03, 0.16, null], "900 K": [-0.29, -0.1, 0.13, null]}, "conductivity_mass_in_electron_masses": {"300 K": [0.44, 0.45, 0.48, null], "600 K": [0.46, 0.47, 0.5, null], "900 K": [0.49, 0.49, 0.52, null]}, "seebeck_mass_in_electron_masses": {"300 K": [0.43, 0.43, 0.44, null], "600 K": [0.44, 0.44, 0.45, null], "900 K": [0.44, 0.45, 0.45, null]}, "highest_power_factor_over_relaxation_time_1e10_W_per_m_K2_s": {"300 K": 2.7, "600 K": 7.3, "900 K": 13}, "doping_at_that_power_factor_per_cm3": {"300 K": 3e+19, "600 K": 7e+19, "900 K": 1e+20}, "seebeck_coefficient_at_that_power_factor_microvolt_per_K": {"300 K": -131, "600 K": -136, "900 K": -141}, "gap_of_these_bands_eV": 4.68}, "structure": {"cell": {"a": 14.104, "b": 5.356, "c": 9.542, "beta": 110.98}, "sites": [["Mg", "4a", 0, 0.2368, 0], ["Mg", "4a", 0.0514, 0.2595, 0.6291], ["Si", "4a", 0.0288, 0.2249, 0.3183], ["Si", "4a", 0.2192, 0.0047, 0.0171], ["Si", "4a", 0.2253, 0.3119, 0.271], ["Si", "4a", 0.3319, 0.1856, 0.823], ["Si", "4a", 0.3348, 0.4938, 0.5812], ["N", "4a", 0.0937, 0.0455, 0.4749], ["N", "4a", 0.1007, 0.3964, 0.2335], ["N", "4a", 0.2461, 0.0152, 0.3549], ["N", "4a", 0.2585, 0.2783, 0.1142], ["N", "4a", 0.2898, 0.2257, 0.6319], ["N", "4a", 0.3165, 0.4858, 0.891], ["N", "4a", 0.4561, 0.0886, 0.8958], ["N", "4a", 0.4628, 0.4819, 0.6742]], "relaxed_in": "r²SCAN", "starting_structure": "a calculated one from the Open Quantum Materials Database"}, "ground_state": {"method": "r²SCAN", "program": "dft", "energy_above_hull_meV_per_atom": 56, "magnetic_order": "none"}, "notes_on_the_results": {"notes": ["The bands are r²SCAN's, corrected by a fit to HSE06's own levels at 36 k-points. Near the edges the fit misses a point that is left out of it by about 3 meV, on average.", "The bands have a gap of 4.68 eV, against a gap of 3.85 eV in r²SCAN with spin–orbit coupling.", "Within 0.3 eV of their bottom, the conduction bands have minima at Γ (one valley).", "The sums count the calculated bands' states within 1.2 eV of the band edges, with BoltzTraP2's limit on the Fermi function's argument (fd._FD_XMAX) set to 60. For the second set, our script finds the mean squared velocity at each energy in bins of 0.005 meV, on up to eight randomly shifted k-meshes.", "BoltzTraP2 interpolated the bands from 423 k-points that symmetry leaves distinct, and misses further points near the edges by about 1 meV. The crystal's lattice planes lie up to 8.9 Å apart, so each k-point near a band edge was put on a line of 12 across the zone, at right angles to those planes. As a check, the sums were repeated with lines of half as many, and with a Fourier series that is smoother from one line to the next, each time with other random shifts. That changes the given tables of Seebeck coefficients and conductivities by 4% or less, with a coefficient's size taken as at least 86 μV/K and at most 500.", "A null Seebeck coefficient at one doping is where the Fermi level would lie over 0.5 eV beyond the gap, which wasn't calculated."]}, "run_times": {"this_property": ["r²SCAN+SOC single point with band energies, 6 runs (30 atoms, 30 k-points): from 18 s (bands at 5 k-points) to 69 s (bands at 58 k-points) on 16 vCPUs (AMD EPYC), summing to 4.3 min.", "Gaussian-process model of a hybrid's correction to the bands, 3 runs: 1 to 2 s each on 4 vCPUs (AMD EPYC), summing to 4 s.", "HSE06+SOC single point with band energies, 3 runs (30 atoms, 15 k-points, light settings): from 99 s (bands at 9 k-points) to 2.1 min (bands at 12 k-points) on 32 vCPUs (AMD EPYC), summing to 5.7 min.", "r²SCAN+SOC single point with band energies, 3 runs (30 atoms, 30 k-points): from 83 s (bands at 89 k-points) to 3.0 min (bands at 90 k-points) on 16 vCPUs (Intel Xeon), summing to 6.9 min.", "BoltzTraP2, band interpolation and Boltzmann transport, 3 runs (30 atoms, 20 bands): from 18 s (423 irreducible k-points) to 20 s (276 irreducible k-points) on 4 vCPUs (AMD EPYC), summing to 58 s.", "BoltzTraP2, band interpolation and search for valleys (30 atoms, 20 bands, 161 irreducible k-points): 2 s on 4 vCPUs (AMD EPYC).", "Together these used 6.1 vCPU-hours."]}}